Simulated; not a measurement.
{"formula": "Cu3Fe4V6O24", "space_group": "P1", "property": "electronic permittivity and Born charges", "method": {"name": "HSE06 perturbation theory, with the ions held, on the structure from r²SCAN+U (U = 2.5 eV on Fe and 1 eV on V), in its magnetic order", "program": "dft", "known_error": "In our tests of HSE06 on 15 magnetic insulators, beside four in which it gave no value or didn't finish, the electronic permittivity was typically 6% from the measured one, and no crystal's mean error was much over 10%, except in two compounds of Eu, whose values were 20 and 51% too high."}, "notes": ["The indices and the reflectance, at normal incidence, hold well below the gap and above the vibrations, and the polarisability is by Clausius and Mossotti's relation. A single permittivity is a mean over directions, and the single index and the reflectance follow from the mean electronic permittivity. The principal indices are listed lowest first, and the birefringence is their spread.", "Tensors have x along a and y in the plane of a and b, and a Born tensor is that of the atom at its site's listed position, with a row for each direction of the field. An element's sites are numbered in the structure's order.", "The structure's stability wasn't tested in HSE06.", "The remaining notes are on the crystal's structure and ground state.", "r²SCAN+U can choose the wrong magnetic order, or give one to a crystal that really has none."], "caution": "Some of these results are doubtful; see the notes after them.", "values": {"electronic_permittivity": 4.64, "refractive_index": 2.15, "principal_refractive_indices": [2.096, 2.156, 2.211], "birefringence": 0.115, "reflectance_below_the_gap": 0.134, "electronic_polarisability_Å3_per_formula_unit": 60.1, "electronic_permittivity_tensor": [[4.88, 0, -0.06], [0, 4.6, -0.1], [-0.06, -0.1, 4.45]], "born_charges_e": [{"site": "Cu1", "mean": 2.48, "tensor": [[2.25, 0.21, -0.36], [-0.31, 3.12, 0.3], [-0.94, -0.27, 2.05]]}, {"site": "Cu2", "mean": 2.5, "tensor": [[2.93, -0.02, -0.03], [-0.04, 2.6, 0.28], [-0.03, 0.19, 1.95]]}, {"site": "Cu3", "mean": 2.52, "tensor": [[2.93, -0.07, -0.06], [-0.05, 2.53, 0.06], [-0.06, -0.05, 2.09]]}, {"site": "Fe1", "mean": 4.72, "tensor": [[5.48, -0.27, -0.3], [0.07, 4.19, 0.25], [-0.07, 0.1, 4.49]]}, {"site": "Fe2", "mean": 4.52, "tensor": [[4.4, 0.25, 0.08], [0.07, 4.38, -1.03], [0.24, -0.1, 4.79]]}, {"site": "Fe3", "mean": 4.54, "tensor": [[4.51, 0.21, 0.14], [0.21, 4.37, -1.01], [0.16, -0.12, 4.73]]}, {"site": "Fe4", "mean": 4.7, "tensor": [[5.3, -0.27, -0.41], [0.1, 4.3, 0.26], [-0.21, 0.07, 4.48]]}, {"site": "V1", "mean": 4.58, "tensor": [[4.97, -0.4, -0.13], [-0.33, 4.23, -0.14], [0.08, 0.07, 4.55]]}, {"site": "V2", "mean": 4.52, "tensor": [[4.6, 0.09, 0.04], [0.17, 4.37, 0.05], [0.24, -0.1, 4.59]]}, {"site": "V3", "mean": 4.74, "tensor": [[5.18, -0.08, 0.14], [-0.1, 4.68, -0.28], [-0.05, -0.72, 4.37]]}, {"site": "V4", "mean": 4.69, "tensor": [[5.26, -0.05, 0.19], [0, 4.68, -0.13], [-0.09, -0.79, 4.13]]}, {"site": "V5", "mean": 4.54, "tensor": [[4.6, 0.15, 0.03], [0.18, 4.41, 0.1], [0.25, 0.03, 4.6]]}, {"site": "V6", "mean": 4.65, "tensor": [[5.0, -0.45, 0.03], [-0.15, 4.32, -0.22], [0.15, 0.11, 4.64]]}, {"site": "O1", "mean": -2.32, "tensor": [[-2.95, 0.91, -0.92], [0.68, -1.75, 0.86], [-1.17, 1.07, -2.26]]}, {"site": "O2", "mean": -2.44, "tensor": [[-1.04, 0.21, 0.69], [-0.03, -2.04, 0.49], [0.39, 0.24, -4.23]]}, {"site": "O3", "mean": -2.24, "tensor": [[-3.56, -1.17, 0.29], [-1.02, -2.07, -0.15], [0.11, -0.29, -1.09]]}, {"site": "O4", "mean": -1.75, "tensor": [[-1.07, 0.84, 0.5], [0.92, -2.81, -1.11], [0.65, -1.24, -1.37]]}, {"site": "O5", "mean": -1.84, "tensor": [[-0.83, 0.27, 0.18], [0.35, -3.13, -1.68], [0.14, -1.35, -1.57]]}, {"site": "O6", "mean": -2.2, "tensor": [[-1.18, -0.45, 0.68], [-0.48, -1.59, 0.22], [0.77, -0.07, -3.83]]}, {"site": "O7", "mean": -2.32, "tensor": [[-4.75, 0.18, 1.46], [-0.01, -0.82, -0.05], [1.36, -0.04, -1.39]]}, {"site": "O8", "mean": -1.79, "tensor": [[-0.91, 0.04, -0.11], [0.04, -3.09, -1.4], [-0.11, -0.82, -1.38]]}, {"site": "O9", "mean": -2.69, "tensor": [[-3.91, 1.12, -1.03], [0.82, -2.11, 0.97], [-0.86, 0.89, -2.06]]}, {"site": "O10", "mean": -2.51, "tensor": [[-4.18, 0.05, -1.73], [0.33, -1.04, 0.3], [-1.34, 0.32, -2.3]]}, {"site": "O11", "mean": -2.49, "tensor": [[-0.94, -0.3, 0.24], [-0.21, -3.57, 2.55], [0.11, 2.31, -2.98]]}, {"site": "O12", "mean": -2.26, "tensor": [[-3.54, -1.41, 0.11], [-1.25, -2.19, -0.44], [0.12, -0.38, -1.04]]}, {"site": "O13", "mean": -2.27, "tensor": [[-3.6, -1.47, -0.03], [-1.27, -2.21, -0.41], [-0.07, -0.39, -1.0]]}, {"site": "O14", "mean": -2.46, "tensor": [[-0.9, -0.21, 0.17], [-0.18, -3.69, 2.42], [0.09, 2.27, -2.79]]}, {"site": "O15", "mean": -2.5, "tensor": [[-3.84, 0.11, -1.58], [0.31, -1.1, 0.38], [-1.31, 0.48, -2.57]]}, {"site": "O16", "mean": -2.68, "tensor": [[-3.87, 1.06, -1.09], [0.76, -2.04, 1.04], [-0.95, 0.96, -2.12]]}, {"site": "O17", "mean": -1.8, "tensor": [[-0.93, -0.02, -0.17], [0, -2.92, -1.31], [-0.18, -0.69, -1.55]]}, {"site": "O18", "mean": -2.35, "tensor": [[-4.76, 0.17, 1.55], [-0.09, -0.85, -0.03], [1.4, -0.01, -1.43]]}, {"site": "O19", "mean": -2.17, "tensor": [[-1.16, -0.4, 0.73], [-0.47, -1.56, 0.32], [0.81, 0.02, -3.78]]}, {"site": "O20", "mean": -1.9, "tensor": [[-0.81, 0.22, 0.14], [0.36, -3.14, -1.73], [0.19, -1.52, -1.76]]}, {"site": "O21", "mean": -1.75, "tensor": [[-1.08, 0.85, 0.5], [0.93, -2.82, -1.13], [0.68, -1.3, -1.34]]}, {"site": "O22", "mean": -2.21, "tensor": [[-3.69, -1.18, 0.31], [-1.0, -1.85, -0.07], [0.17, -0.18, -1.11]]}, {"site": "O23", "mean": -2.44, "tensor": [[-1.02, 0.24, 0.58], [-0.07, -2.03, 0.57], [0.41, 0.25, -4.27]]}, {"site": "O24", "mean": -2.31, "tensor": [[-2.91, 1.03, -0.82], [0.78, -1.78, 0.88], [-1.06, 1.06, -2.24]]}]}, "structure": {"cell": {"a": 6.576, "b": 8.023, "c": 9.761, "alpha": 106.26, "beta": 103.54, "gamma": 102.26}, "sites": [["Cu", "1a", 0, 0, 0], ["Cu", "1a", 0.272, 0.7817, 0.2792], ["Cu", "1a", 0.7189, 0.2016, 0.7041], ["Fe", "1a", 0.048, 0.7075, 0.5144], ["Fe", "1a", 0.3857, 0.4454, 0.1114], ["Fe", "1a", 0.6251, 0.5515, 0.8929], ["Fe", "1a", 0.9627, 0.2984, 0.4951], ["V", "1a", 0.114, 0.6066, 0.8424], ["V", "1a", 0.2241, 0.156, 0.7733], ["V", "1a", 0.4193, 0.2362, 0.3856], ["V", "1a", 0.5957, 0.7736, 0.6282], ["V", "1a", 0.7835, 0.8464, 0.2328], ["V", "1a", 0.8958, 0.3962, 0.1679], ["O", "1a", 0.0066, 0.2111, 0.671], ["O", "1a", 0.0801, 0.5614, 0.6517], ["O", "1a", 0.1338, 0.5212, 0.1556], ["O", "1a", 0.1364, 0.8225, 0.9278], ["O", "1a", 0.1861, 0.9394, 0.6891], ["O", "1a", 0.211, 0.1916, 0.9577], ["O", "1a", 0.242, 0.2882, 0.478], ["O", "1a", 0.3189, 0.0168, 0.2723], ["O", "1a", 0.3354, 0.537, 0.9272], ["O", "1a", 0.3476, 0.742, 0.4977], ["O", "1a", 0.4475, 0.3633, 0.2733], ["O", "1a", 0.4787, 0.2689, 0.7698], ["O", "1a", 0.5281, 0.7287, 0.2298], ["O", "1a", 0.568, 0.6356, 0.7322], ["O", "1a", 0.6685, 0.2757, 0.5219], ["O", "1a", 0.6743, 0.4592, 0.0767], ["O", "1a", 0.7062, 0.9897, 0.7546], ["O", "1a", 0.7697, 0.7263, 0.5302], ["O", "1a", 0.7961, 0.8114, 0.0486], ["O", "1a", 0.8229, 0.0627, 0.3232], ["O", "1a", 0.8771, 0.1816, 0.0857], ["O", "1a", 0.8824, 0.4814, 0.8576], ["O", "1a", 0.9266, 0.4431, 0.3578], ["O", "1a", 0.9977, 0.7821, 0.3294]], "relaxed_in": "r²SCAN+U (U = 2.5 eV on Fe and 1 eV on V)", "starting_structure": "a measured one from the Crystallography Open Database"}, "ground_state": {"method": "r²SCAN+U", "program": "dft", "energy_above_hull_meV_per_atom": 0, "magnetic_order": "ferrimagnetic", "kind_of_order_is_decided_in_this_method": false}, "notes_on_the_results": {"notes": ["Where the gap without exact exchange is narrow or closed, as it is here, HSE06's electronic permittivity can be far off.", "The remaining notes are on the crystal's structure and ground state.", "The crystal's relaxation began in space group P-1 with 37 atoms in the primitive cell, and didn't keep that symmetry.", "The magnetic order is undecided, since the lowest states are too close to rank with confidence.", "The gap depends on the order: in r²SCAN+U and on the same k-points, another state, with opposed spins and no net moment, has a gap that is 0.15 eV narrower.", "The crystal has moments on Cu, which has no U, and in our tests on such compounds the gap in r²SCAN+U was typically a third of HSE06's."]}, "run_times": {"this_property": ["HSE06 single point (37 atoms, 24 k-points, spin-polarised): 5.0 min on 16 vCPUs (Intel Xeon).", "HSE06 DFPT permittivity and Born charges with their ground state (37 atoms, 24 k-points, further k-points of its own for the field's response, spin-polarised): 36 min on 32 vCPUs (Intel Xeon).", "Together these used 20 vCPU-hours."]}}